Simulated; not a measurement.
{"formula": "Ag2PuCl6", "space_group": "P2_1/c", "property": "magnetic ground state among collinear orders", "method": {"name": "r²SCAN+rVV10", "program": "dft", "known_error": "On compounds of Ce, Yb and the actinides in our tests, it told rightly whether a magnet has a net moment or is an antiferromagnet in 29 of 41, and gave moments to 30 of 43 that have no magnetic order."}, "notes": ["The moments are spins alone, and a site's is that within a sphere whose radius is about 0.4 of its atom's shortest bond.", "A label such as Cl1 counts that element's sites, in the structure's order.", "The values with spin–orbit coupling rest on a further run, with no atom moved and the spins started along c. All the others leave it out. A small change in an actinide's spin doesn't show that the coupling matters little.", "A partly filled 5f shell has several states in r²SCAN, and a calculation can end in one that is up to 0.1 eV per atom above the lowest, with another gap and another ranking of the magnetic orders.", "The moments on plutonium are the spins alone, without the orbital moment, which opposes the spin and is usually as large or larger. The real moments on plutonium, and their order, may be quite different, or they may vanish.", "r²SCAN puts the filled 5f levels of plutonium too high and the empty ones too low, so the real gap may be much wider than r²SCAN's, as it was by 1.5 to 2 eV in our tests of three dioxides.", "The ground state's two gaps alone don't show whether spin–orbit coupling has inverted the bands."], "caution": "Some of these results are doubtful; see the notes after them.", "structure": {"cell": {"a": 6.617, "b": 6.066, "c": 13.145, "beta": 119.07}, "sites": [["Ag", "4e", 0.3277, 0.0024, 0.8318], ["Pu", "2a", 0, 0, 0], ["Cl", "4e", 0.0007, 0.2534, 0.8388], ["Cl", "4e", 0.3227, 0.7458, 1.0017], ["Cl", "4e", 0.3272, 0.2377, 0.1636]], "relaxed_in": "r²SCAN+rVV10", "starting_structure": "a calculated one from the Alexandria database"}, "values": {"magnetic_order": "ferromagnetic", "kind_of_order_is_decided_in_this_method": true, "net_moment_μB_per_formula_unit": 4.0, "magnetisation_T": 0.2, "site_moments_μB": {"Ag": -0.03, "Pu": 3.96, "Cl1": -0.03}, "with_spin_orbit": {"sizes_of_spin_moments_μB": {"Pu": 3.74}, "net_spin_moment_μB_per_formula_unit": 3.84}, "without_it_on_the_same_k_points": {"sizes_of_spin_moments_μB": {"Pu": 3.96}, "net_spin_moment_μB_per_formula_unit": 4.0}, "list_of_orders": [{"order": "parallel spins", "energy_meV_per_magnetic_atom": 0}, {"order": "spins opposed in none of the Pu–Pu pairs at 6.07 Å, none at 6.62 Å and half at 7.24 Å", "energy_meV_per_magnetic_atom": 1.2}, {"order": "spins opposed in all of the Pu–Pu pairs at 6.07 Å, none at 6.62 Å and half at 7.24 Å", "energy_meV_per_magnetic_atom": 1.3}, {"order": "spins opposed in none of the Pu–Pu pairs at 6.07 Å, all at 6.62 Å and all at 7.24 Å", "energy_meV_per_magnetic_atom": 1.5}]}, "ground_state": {"method": "r²SCAN+rVV10", "program": "dft", "energy_above_hull_meV_per_atom": 10}, "notes_on_the_results": {"notes": ["By their coarse meshes of k-points, the list's energies can be several meV off.", "The crystal's relaxation moved far from the starting structure.", "This is the lowest state found from 13 collinear starts. The list's distances and energies, per Pu, are from rougher runs with fewer k-points, on the structure relaxed from parallel spins. With the full k-points, and relaxed only where that promised a gain, the best other state of short period (spins opposed in none of the pairs at 6.07 Å, all at 6.62 Å and all at 7.24 Å) lies 1.4 meV per Pu higher. An order that turns over less often, as with two layers up and two down, or unevenly, as with one spin in four, lies closer to parallel spins, at +1.1 meV per Pu with the full k-points, but isn't counted as the best other state. At least one more order whose period is longer than the shortest in its direction lies closer too, and isn't counted either. The list leaves out further states, from +1.6 up."]}}